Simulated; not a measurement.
{"formula": "TaNi9Sn2", "space_group": "P4/mmm", "property": "Mössbauer parameters", "of": {"nucleus": "119Sn"}, "method": {"name": "r²SCAN", "program": "dft", "known_error": "In our tests its isomer shifts missed 27 measured ones by 0.12 mm/s on average, and its splittings were typically a quarter off, and too large for tin(II)."}, "notes": ["The parameters are for atoms at rest. Velocities are for the γ ray of 23.87 keV. The splitting has the sign of eQVzz, for the excited level's tabulated quadrupole moment Q of −132 mb (Stone, IAEA, INDC(NDS)-0833, 2021).", "The isomer shift is against CaSnO₃ or SnO₂, from the density at the nucleus by a straight line that is fitted to the measured shifts of 27 sites. How well it ranks similar crystals hasn't been tested.", "Spin–orbit coupling is left out, which can move the gradients at and beside Ta and Sn. In our tests it moved some heavy elements' by next to nothing, and Bi's in Bi₂Se₃ by over half."], "values": {"sites": {"Sn": {"isomer_shift_mm_per_s": 1.37, "quadrupole_splitting_mm_per_s": -0.11, "Vzz_1e21_V_per_m2": 1.27, "asymmetry": 0, "Vzz_axis": "along c"}}}, "structure": {"cell": {"a": 3.674, "c": 10.986}, "sites": [["Ta", "1a", 0, 0, 0], ["Ni", "1c", 0.5, 0.5, 0], ["Ni", "2e", 0, 0.5, 0.5], ["Ni", "2h", 0.5, 0.5, 0.3303], ["Ni", "4i", 0, 0.5, 0.1598], ["Sn", "2g", 0, 0, 0.333]], "relaxed_in": "r²SCAN", "starting_structure": "a calculated one from the Alexandria database"}, "ground_state": {"method": "r²SCAN", "program": "dft", "energy_above_hull_meV_per_atom": 0, "magnetic_order": "none"}, "notes_on_the_results": {"notes": ["By Löwdin's projections, Sn's valence shell holds 1.46 s and 3.10 p electrons, of which the p orbital along the axis of Vzz holds 1.04 electrons, and the two across it 1.03 each on average. These counts move charge from anions to cations, so they compare only between sites with like neighbours, and to about 0.03 electron. In our tests an imbalance of under 0.2 electron followed the gradient poorly. In a few test crystals an s electron was worth about +3.6 mm/s of shift, and a p electron −0.4."]}, "run_times": {"this_property": ["r²SCAN single point with electric field gradients (12 atoms, 1,152 k-points): 23 s on 16 vCPUs (AMD EPYC).", "r²SCAN single point with electric field gradients (12 atoms, 588 k-points): 41 s on 4 vCPUs (AMD EPYC).", "r²SCAN single point (12 atoms, 588 k-points): 46 s on 4 vCPUs (AMD EPYC).", "Together these used 12 vCPU-minutes."]}}